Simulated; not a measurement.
{"formula": "MgH4C4O6", "space_group": "C2/c", "property": "relaxed structure and formation energy", "method": {"name": "r²SCAN", "program": "dft", "known_error": "On oxides and halides in our tests, it missed measured formation enthalpies by 0.07 eV per atom and volumes by 1% on average. Its competing phases and elements may have used one too. Put on one zero, their energies agreed within 0.13 meV per atom in nine of ten, but about one magnetic run in fifty ended in another state."}, "notes": ["The hull is built from a list of measured and predicted phases of these elements, in the same method. Most of those were relaxed by a learned potential and then loosely by DFT, which in a few left the potential's cell as it was.", "The formation energy leaves out zero-point energy, which matters with so much hydrogen.", "An organic compound can lie far above the hull and still keep, since its bonds change only over high barriers.", "A label such as H1 counts that element's sites, in the structure's order.", "The formation energy is relative to hcp Mg, H₂ molecules, graphite and O₂ molecules.", "Another structure of this formula may hold other molecules, as an isomer does, and then isn't a form of the same compound.", "The gap in r²SCAN is typically 20 to 30% too narrow, by our tests."], "values": {"formation_energy_eV_per_atom": -1.155, "energy_above_hull_meV_per_atom": 137, "cohesive_energy_eV_per_atom": 5.06, "band_gap_eV": 4.73, "gap_is_direct": false, "least_direct_gap_eV": 4.75, "density_g_per_cm3": 2.01, "volume_Å3_per_atom": 9.48, "magnetic_order": "none", "dimensions_of_bonding": 3, "is_polar": false, "nearest_neighbours_Å": {"H–O": 0.99, "H–C": 1.09, "C–O": 1.24, "Mg–O": 2.01}, "neighbours": {"Mg": "6 O (2 at 2.01, 2 at 2.08 and 2 at 2.10 Å) [MgO₆ octahedron, angles 76 to 106°]", "H1": "1 O at 0.99 Å, facing 1 O at 1.69 Å (O–H···O 161°)", "H2": "1 C at 1.09 Å", "C1": "1 H at 1.09 Å, 1 O at 1.41 Å and 2 C at 1.53 and 1.56 Å", "C2": "2 O at 1.24 and 1.27 Å (126° apart) and 1 C at 1.53 Å", "O1": "1 H at 0.99 Å, 1 C at 1.41 Å and 1 Mg at 2.08 Å", "O2 and O3": "1 C at 1.24 to 1.27 Å and 1 Mg at 2.01 to 2.10 Å"}, "lowest_mixture_of_other_formulas": [{"formula": "H2O", "space_group": "Cmc2_1", "share_of_atoms": 0.4, "formation_energy_eV_per_atom": -1.045, "structure_is_from": "the Materials Project"}, {"formula": "MgCO3", "space_group": "R-3c", "share_of_atoms": 0.333, "formation_energy_eV_per_atom": -2.211, "structure_is_from": "the Materials Project"}, {"formula": "C", "share_of_atoms": 0.167}, {"formula": "CO2", "space_group": "Pa-3", "share_of_atoms": 0.1, "formation_energy_eV_per_atom": -1.365, "structure_is_from": "the Materials Project"}], "energy_above_that_mixture_meV_per_atom": 137}, "measured": ["Measured at an unlisted temperature: a = 6.866 Å, b = 9.204 Å, c = 9.459 Å and β = 108.16° (Kam et al., Crystal Growth & Design, 2007; COD 4504376). The relaxed volume is 0.1% larger. In the measured cell, the relaxed fractional coordinates put every atom but H within 0.07 Å of its measured place, and every H within 0.28 Å. A measured place of H is often rough, above all where it was found with X-rays, which hardly see H and put it too near the atom that it is bonded to.", "Measured: volume 9.47 Å³/atom (293 K, diffraction)."], "structure": {"cell": {"a": 6.774, "b": 9.36, "c": 9.437, "beta": 108.1}, "sites": [["Mg", "4e", 0, 0.1434, 0.25], ["H", "8f", 0.0956, 0.1609, 0.5556], ["H", "8f", 0.0722, 0.3534, 0.9248], ["C", "8f", 0.1538, 0.283, 0.0166], ["C", "8f", 0.2271, 0.3695, 0.1608], ["O", "8f", 0.0215, 0.1733, 0.0372], ["O", "8f", 0.2123, 0.0061, 0.8457], ["O", "8f", 0.2242, 0.3047, 0.2782]], "relaxed_in": "r²SCAN", "before_relaxation": {"source": "a measured one from the Crystallography Open Database", "space_group": "C2/c", "cell": {"a": 6.866, "b": 9.204, "c": 9.459, "beta": 108.16}, "sites": [["Mg", "4e", 0, 0.1491, 0.25], ["H", "8f", 0.078, 0.186, 0.542], ["H", "8f", 0.086, 0.359, 0.92], ["C", "8f", 0.1575, 0.287, 0.016], ["C", "8f", 0.2298, 0.3735, 0.1594], ["O", "8f", 0.0215, 0.1768, 0.0377], ["O", "8f", 0.2073, 0.0015, 0.8478], ["O", "8f", 0.2215, 0.3112, 0.2755]]}}, "notes_on_the_results": {"notes": ["DFT reaches this structure both by itself and after a learned potential has taken the relaxation's first steps. No distortion of lower symmetry was looked for, except any that an order of spins or orbitals brings, so the crystal may be unstable against one.", "Another structure of this formula, a measured one (COD 4504372) in space group I222, lies 9 meV per atom above the crystal.", "The relaxed crystal is itself among the listed phases, and the Materials Project or the COD lists a sample in its space group.", "No moments survive from a start with parallel spins.", "The band gap is indirect, from a point near k = (0.54, 0, −0.46) to Γ. The least direct gap lies at a point near k = (0.49, 0, −0.59). Here k is in the reciprocal axes of the conventional cell."]}, "run_times": {"relaxation_and_ground_state": ["The learned potential PET-MAD, first guess at the structure, which DFT may not use (30 atoms): 12 s on 4 vCPUs (Intel Xeon).", "r²SCAN single point, 3 runs (30 atoms): from 6 s (30 k-points, spin-polarised) to 8 s (147 k-points) on 16 vCPUs (AMD EPYC), summing to 22 s.", "r²SCAN relaxation, 2 runs (30 atoms): 9 s (45 k-points, 8 steps) and 11 s (24 k-points, 9 steps) on 16 vCPUs (AMD EPYC).", "r²SCAN single point with band energies, 2 runs (30 atoms, 45 k-points): 9 s (bands at 88 k-points) and 10 s (bands at 26 k-points) on 16 vCPUs (AMD EPYC).", "Together these used 17 vCPU-minutes."]}}